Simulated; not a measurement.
{"material": "Sc₃CoC₄ on AlN(10-10)", "family": "contacts to nitride semiconductors", "design": {"semiconductor": "AlN", "face": "(10-10)", "contact": "Sc3CoC4"}, "name": "Sc₃CoC₄ on AlN(10-10)", "semiconductor": "AlN", "semiconductor_face": "(10-10)", "contact": "Sc3CoC4", "contact_structure": "relaxed from COD 4109719", "contact_space_group": "Immm", "spin": "none, so any magnetic order is left out", "terminating_element": null, "segregated_element": null, "method": "Periodic cells of alternating semiconductor and contact, each with two interfaces and its own orientation of the contact, which takes the strain. The learned potential PET-MAD chose each cell's endings and arrangement. Our DFT code then relaxed all but the semiconductor's middle in r²SCAN (PAW, 480 eV). A barrier joins r²SCAN's Fermi level to the bulk's HSE06 band edges through the electrostatic potential in that middle, with spin–orbit coupling in the valence edge. It and the interface energy are means of the cell's two interfaces. The interface energy is against the bulk semiconductor and the strained contact, whose strain energy is the learned potential's, at the chemical potentials given, which are in the middle of any range that is left free, and against the pure element for any added atoms. That with no reservoir has each cell at the potentials that favour it least, of those that the two crystals allow. A relaxation has settled once its forces are under 0.12 eV/Å and the next step promises under 0.03 eV, or once they are under 0.35 eV/Å and two steps have gained under 0.03 eV.", "check_against_measurements": {"summary": "This method failed its comparison with measurements on such contacts. Against published electron barriers of 13 contacts on GaN and AlN, it was 1.16 eV off (root mean square), though studies of n-type and p-type layers differ by more than that among themselves. Within one study, the difference between two contacts was 1.00 eV off, which is worse than the 0.42 eV of predicting none. AlGaN₂, BN, most compounds and interface energies are unchecked. That comparison came before the search was made to favour stoichiometric faces, and a rerun of most of its cases was still worse than predicting none. The calculated gaps of GaN and AlN are 3.15 and 5.61 eV, against a measured 3.43 (Liu et al., MRS Proceedings) and 6.02 (Physical Review B 82, 075208, 2010). So these values are this method's, and aren't known to be a real contact's.", "properties": {}}, "notes": ["every interface is clean and at 0 K; the search lets the outer 3 to 4 Å of each crystal mix, which for a reactive metal can take up most or all of the contact, as that may be only 11 Å thick", "the search is short and can miss the lowest arrangement, and the barriers have no image lowering or band bending", "the k-mesh is shifted to leave out the zone's centre, so states at a band's very edge aren't sampled; a negative barrier means that the Fermi level lies in the band, and its size is rough", "VASP supplied the band edges' small steps from the k-mesh to the true extrema, and the spin–orbit shift", "in choosing the cells, any more or less N than a stoichiometric face has was priced at whichever end of the semiconductor's range of chemical potentials favours it least"], "electron_barrier_eV": 2.52, "hole_barrier_eV": 3.09, "hse06_band_gap_eV": 5.61, "interface_energy_J_per_m2": 1.72, "interface_energy_with_no_reservoir_J_per_m2": 2.77, "values_are": "means over the cells", "cells_without_a_result": 0, "barrier_standard_error_eV": 0.16, "barrier_standard_error_is": "from the 0.27 eV by which such a contact's cells usually scatter", "chemical_potentials_against_the_elements_eV": {"Al": -1.63, "N": -1.63, "Sc": -0.54, "Co": -1.63, "C": -0.41}, "cells": [{"contact_face": "(011)", "contact_strains_percent": [-2.0, -3.4], "area_angstrom2": 61.8, "formula": "C40Al71Co9N72Sc33", "electron_barrier_eV": 2.47, "hole_barrier_eV": 3.14, "interface_energy_J_per_m2": 1.82, "rough_electron_barriers_at_the_semiconductors_upper_and_lower_faces_from_the_field_in_its_middle_eV": [2.53, 2.41], "k_mesh": [4, 4, 1], "largest_force_eV_per_angstrom": 0.064, "relaxation_settled": true, "thickest_mixed_layer_angstrom": 0.0, "contact_atoms": 82, "contact_atoms_over_3.6_angstrom_from_the_semiconductors": 57, "structure_from_the_learned_potential": {"lattice_angstrom": [[6.212, 4.974, 0.0], [-6.212, 4.974, 0.0], [0.215, -3.297, 39.384]], "species": ["Sc", "Sc", "C", "C", "Sc", "C", "C", "C", "C", "Sc", "C", "C", "Sc", "Sc", "C", "C", "Sc", "Sc", "Sc", "Al", "N", "N", "N", "Al", "N", "Al", "N", "N", "Al", "N", "Al", "N", "Al", "Al", "N", "Al", "Al", "N", "Al", "Al", "N", "N", "N", "N", "N", "N", "Al", "Al", "Al", "Al", "Al", "N", "Al", "N", "Al", "N", "Al", "N", "Al", "N", "Al", "N", "Al", "N", "Al", "N", "Al", "N", "Al", "N", "Al", "N", "Al", "N", "Al", "N", "Al", "N", "Al", "N", "Al", "N", "Al", "N", "Al", "N", "Al", "N", "Al", "N", "Al", "N", "Al", "N", "Al", "N", "Al", "N", "Al", "N", "Al", "N", "Al", "N", "Al", "N", "Al", "N", "Al", "N", "Al", "N", "Al", "N", "Al", "N", "Al", "N", "Al", "N", "Al", "N", "Al", "N", "Al", "N", "Al", "N", "Al", "N", "Al", "Al", "Al", "Al", "N", "N", "N", "N", "N", "N", "Al", "Al", "Al", "Al", "N", "N", "Al", "Al", "N", "N", "N", "Al", "N", "Al", "N", "Al", "N", "Al", "Al", "N", "Al", "N", "Sc", "Sc", "Sc", "C", "C", "C", "Sc", "Sc", "Sc", "C", "C", "C", "Co", "Co", "Co", "Sc", "Sc", "Sc", "C", "C", "C", "C", "C", "C", "Sc", "Sc", "Sc", "C", "C", "C", "C", "C", "C", "Sc", "Sc", "Sc", "Co", "Co", "Co", "Sc", "Sc", "Sc", "C", "C", "C", "C", "C", "C", "Sc", "Sc", "Sc", "C", "C", "C", "C", "C", "C", "Sc", "Sc", "Sc", "Co", "Co", "Co"], "cartesian_positions_angstrom": [[-2.018, 1.929, -15.368], [4.207, 3.633, -15.342], [0.365, 1.941, -15.283], [0.33, 8.611, -15.25], [-1.957, 5.272, -15.229], [0.294, 5.291, -14.938], [2.82, 5.277, -14.411], [-3.158, 3.557, -14.387], [-3.139, 6.991, -14.352], [-4.608, 5.284, -14.137], [-0.157, 1.892, -14.0], [-0.162, 8.751, -13.945], [1.426, 7.098, -13.713], [1.469, 3.458, -13.672], [-0.167, 5.272, -13.522], [3.116, 5.367, -13.158], [-1.611, 3.216, -12.851], [-1.641, 7.207, -12.786], [-0.092, 9.896, -11.655], [0.047, 5.036, -11.304], [-0.053, 7.862, -11.242], [-0.046, 3.138, -11.238], [3.161, 3.056, -11.23], [3.117, 4.94, -11.197], [-3.045, 3.071, -11.167], [-3.132, 4.886, -10.967], [-1.544, 5.598, -10.391], [-4.695, 5.58, -10.396], [1.539, 2.513, -10.392], [1.568, 5.552, -10.359], [1.547, 7.446, -10.343], [4.632, 5.554, -10.321], [-1.515, 2.455, -10.216], [-1.552, 7.503, -10.172], [1.553, 3.066, -8.564], [-4.694, 4.981, -8.534], [1.556, 4.963, -8.527], [1.549, 8.057, -8.552], [4.657, 4.987, -8.5], [-1.533, 4.971, -8.496], [-1.543, 3.087, -8.484], [-1.553, 8.068, -8.444], [-3.114, 5.565, -7.664], [0.01, 5.572, -7.64], [3.095, 5.573, -7.633], [-0.002, 0.603, -7.63], [3.093, 7.471, -7.612], [-3.128, 7.466, -7.606], [0.019, 2.498, -7.606], [0.019, 7.47, -7.598], [0.003, 4.986, -5.816], [0.005, 3.09, -5.834], [-3.108, 4.986, -5.825], [-3.109, 3.09, -5.838], [3.104, 4.986, -5.819], [3.1, 3.086, -5.834], [0.001, 0.014, -5.814], [0.005, 8.063, -5.83], [-1.553, 2.501, -4.931], [4.659, 5.576, -4.931], [1.553, 7.475, -4.931], [1.553, 5.576, -4.931], [1.553, 2.501, -4.931], [-4.659, 5.576, -4.931], [-1.553, 7.475, -4.931], [-1.553, 5.576, -4.931], [1.553, 4.988, -3.138], [1.553, 3.089, -3.138], [-1.553, 4.988, -3.138], [-1.553, 3.089, -3.138], [4.659, 4.988, -3.138], [-1.553, 8.062, -3.138], [-4.659, 4.988, -3.138], [1.553, 8.062, -3.138], [0.0, 2.501, -2.242], [0.0, 0.602, -2.242], [-3.106, 2.501, -2.242], [3.106, 5.576, -2.242], [3.106, 2.501, -2.242], [-3.106, 5.576, -2.242], [0.0, 7.475, -2.242], [0.0, 5.576, -2.242], [3.106, 4.988, -0.448], [3.106, 3.089, -0.448], [0.0, 4.988, -0.448], [0.0, 3.089, -0.448], [0.0, 0.014, -0.448], [0.0, 8.062, -0.448], [-3.106, 4.988, -0.448], [-3.106, 3.089, -0.448], [1.553, 2.501, 0.448], [-4.659, 5.576, 0.448], [-1.553, 2.501, 0.448], [4.659, 5.576, 0.448], [-1.553, 7.475, 0.448], [-1.553, 5.576, 0.448], [1.553, 7.475, 0.448], [1.553, 5.576, 0.448], [4.659, 4.988, 2.242], [-1.553, 8.062, 2.242], [1.553, 4.988, 2.242], [1.553, 3.089, 2.242], [-4.659, 4.988, 2.242], [1.553, 8.062, 2.242], [-1.553, 4.988, 2.242], [-1.553, 3.089, 2.242], [3.106, 2.501, 3.138], [-3.106, 5.576, 3.138], [0.0, 2.501, 3.138], [0.0, 0.602, 3.138], [0.0, 7.475, 3.138], [0.0, 5.576, 3.138], [-3.106, 2.501, 3.138], [3.106, 5.576, 3.138], [0.0, 0.014, 4.931], [0.0, 8.062, 4.931], [3.106, 4.988, 4.931], [3.106, 3.089, 4.931], [-3.106, 4.988, 4.931], [-3.106, 3.089, 4.931], [0.0, 4.988, 4.931], [0.0, 3.089, 4.931], [-1.552, 7.475, 5.817], [-1.557, 5.578, 5.823], [1.55, 2.502, 5.821], [-4.668, 5.576, 5.829], [1.554, 7.472, 5.819], [1.568, 5.576, 5.83], [-1.552, 2.499, 5.82], [4.656, 5.573, 5.854], [-4.676, 4.979, 7.599], [-1.565, 4.991, 7.596], [1.6, 4.989, 7.605], [4.652, 4.983, 7.644], [-1.55, 8.065, 7.634], [-1.549, 3.087, 7.634], [1.54, 3.09, 7.638], [1.557, 8.055, 7.639], [0.028, 5.606, 8.413], [-3.138, 5.597, 8.465], [-3.109, 7.485, 8.495], [-0.004, 7.489, 8.508], [3.125, 7.452, 8.511], [-0.014, 2.462, 8.524], [-0.008, 0.564, 8.564], [3.131, 5.553, 8.626], [0.107, 4.955, 10.106], [-3.266, 5.064, 10.235], [-3.176, 3.153, 10.284], [3.144, 3.025, 10.33], [-0.011, 3.072, 10.331], [-0.026, 9.983, 10.375], [-0.01, 8.011, 10.456], [3.209, 4.938, 10.494], [-1.518, 5.349, 10.948], [1.606, 7.288, 11.015], [1.522, 5.489, 11.2], [1.586, 2.527, 11.186], [-1.63, 7.215, 11.227], [-4.701, 5.62, 11.293], [-1.646, 3.412, 11.288], [4.742, 5.354, 11.531], [-0.36, 1.605, 12.905], [-0.119, 5.35, 12.915], [-0.032, 8.668, 12.992], [1.358, 3.141, 13.083], [-1.654, 7.108, 13.214], [-1.743, 3.508, 13.243], [-3.142, 5.359, 13.778], [3.297, 3.674, 14.119], [3.103, 7.02, 14.163], [0.82, 3.601, 14.204], [0.893, 6.951, 14.238], [-5.481, 5.246, 14.333], [-0.956, 7.003, 15.058], [-0.965, 3.598, 15.056], [5.225, 5.27, 15.219], [1.123, 1.934, 15.765], [1.096, 5.312, 15.786], [1.119, 8.608, 15.804], [-2.81, 7.005, 15.829], [-2.812, 3.576, 15.872], [3.417, 5.298, 15.896], [-0.098, 6.943, 16.936], [-0.086, 3.638, 16.934], [-0.082, 0.324, 17.035], [-1.698, 1.977, 17.106], [-1.709, 8.604, 17.11], [-1.724, 5.297, 17.001], [-3.295, 3.648, 17.242], [2.884, 5.3, 17.238], [-3.309, 6.934, 17.206], [-0.57, 3.652, 18.283], [5.624, 5.295, 18.362], [-0.584, 6.929, 18.292], [1.745, 3.623, 18.358], [-4.453, 5.304, 18.389], [1.735, 6.953, 18.37], [-2.402, 6.933, 19.143], [-2.395, 3.648, 19.145], [3.808, 5.303, 19.18], [-0.328, 1.988, 19.971], [-0.331, 8.609, 19.953], [-0.331, 5.28, 19.931], [1.953, 1.983, 20.046], [-4.237, 3.631, 20.011], [1.973, 5.294, 20.011], [-1.516, 6.946, 21.017], [-1.495, 3.642, 21.047], [4.711, 5.29, 21.053], [3.101, 6.954, 21.233], [3.081, 3.627, 21.201], [-3.129, 5.297, 21.204], [1.48, 8.617, 21.374], [1.476, 5.282, 21.374], [1.46, 1.973, 21.435], [-1.986, 3.649, 22.408], [4.216, 5.283, 22.41], [-1.992, 6.943, 22.381], [0.317, 3.625, 22.574], [0.311, 0.338, 22.568], [0.311, 6.944, 22.465], [2.336, 1.966, 23.328], [-3.824, 3.668, 23.24], [2.374, 5.271, 23.24]]}, "structure_relaxed_in_r2scan": {"lattice_angstrom": [[6.212, 4.974, 0.0], [-6.212, 4.974, 0.0], [0.183, -3.274, 39.412]], "species": ["Sc", "Sc", "C", "C", "Sc", "C", "C", "C", "C", "Sc", "C", "C", "Sc", "Sc", "C", "C", "Sc", "Sc", "Sc", "Al", "N", "N", "N", "Al", "N", "Al", "N", "N", "Al", "N", "Al", "N", "Al", "Al", "N", "Al", "Al", "N", "Al", "Al", "N", "N", "N", "N", "N", "N", "Al", "Al", "Al", "Al", "Al", "N", "Al", "N", "Al", "N", "Al", "N", "Al", "N", "Al", "N", "Al", "N", "Al", "N", "Al", "N", "Al", "N", "Al", "N", "Al", "N", "Al", "N", "Al", "N", "Al", "N", "Al", "N", "Al", "N", "Al", "N", "Al", "N", "Al", "N", "Al", "N", "Al", "N", "Al", "N", "Al", "N", "Al", "N", "Al", "N", "Al", "N", "Al", "N", "Al", "N", "Al", "N", "Al", "N", "Al", "N", "Al", "N", "Al", "N", "Al", "N", "Al", "N", "Al", "N", "Al", "N", "Al", "N", "Al", "N", "Al", "Al", "Al", "Al", "N", "N", "N", "N", "N", "N", "Al", "Al", "Al", "Al", "N", "N", "Al", "Al", "N", "N", "N", "Al", "N", "Al", "N", "Al", "N", "Al", "Al", "N", "Al", "N", "Sc", "Sc", "Sc", "C", "C", "C", "Sc", "Sc", "Sc", "C", "C", "C", "Co", "Co", "Co", "Sc", "Sc", "Sc", "C", "C", "C", "C", "C", "C", "Sc", "Sc", "Sc", "C", "C", "C", "C", "C", "C", "Sc", "Sc", "Sc", "Co", "Co", "Co", "Sc", "Sc", "Sc", "C", "C", "C", "C", "C", "C", "Sc", "Sc", "Sc", "C", "C", "C", "C", "C", "C", "Sc", "Sc", "Sc", "Co", "Co", "Co"], "cartesian_positions_angstrom": [[-2.008, 1.914, -15.354], [4.215, 3.601, -15.316], [0.316, 1.902, -15.252], [0.296, 8.59, -15.231], [-1.936, 5.247, -15.18], [0.282, 5.266, -14.949], [2.821, 5.25, -14.402], [-3.142, 3.539, -14.37], [-3.126, 6.966, -14.322], [-4.615, 5.256, -14.15], [-0.18, 1.784, -13.947], [-0.169, 8.763, -13.91], [1.393, 7.046, -13.823], [1.41, 3.447, -13.768], [-0.19, 5.253, -13.481], [3.178, 5.361, -13.166], [-1.655, 3.176, -12.842], [-1.653, 7.184, -12.763], [-0.098, 9.932, -11.69], [0.05, 5.01, -11.344], [-0.054, 7.94, -11.179], [-0.048, 3.13, -11.178], [3.167, 3.063, -11.174], [3.114, 4.937, -11.204], [-3.038, 3.101, -11.122], [-3.125, 4.918, -10.991], [-1.529, 5.617, -10.383], [-4.691, 5.585, -10.385], [1.543, 2.516, -10.388], [1.563, 5.566, -10.372], [1.545, 7.468, -10.356], [4.617, 5.57, -10.311], [-1.514, 2.467, -10.202], [-1.541, 7.524, -10.16], [1.554, 3.08, -8.541], [-4.695, 4.986, -8.557], [1.556, 4.978, -8.557], [1.551, 8.062, -8.534], [4.657, 4.996, -8.517], [-1.532, 4.985, -8.524], [-1.544, 3.099, -8.457], [-1.553, 8.079, -8.42], [-3.112, 5.57, -7.66], [0.011, 5.58, -7.64], [3.094, 5.58, -7.629], [-0.001, 0.611, -7.626], [3.092, 7.479, -7.616], [-3.128, 7.473, -7.61], [0.02, 2.507, -7.61], [0.022, 7.478, -7.604], [0.003, 4.989, -5.832], [0.005, 3.092, -5.821], [-3.108, 4.988, -5.841], [-3.109, 3.091, -5.825], [3.103, 4.988, -5.833], [3.1, 3.087, -5.821], [0.001, 0.015, -5.829], [0.006, 8.064, -5.818], [-1.553, 2.501, -4.931], [4.659, 5.576, -4.931], [1.553, 7.475, -4.931], [1.553, 5.576, -4.931], [1.553, 2.501, -4.931], [-4.659, 5.576, -4.931], [-1.553, 7.475, -4.931], [-1.553, 5.576, -4.931], [1.553, 4.988, -3.138], [1.553, 3.089, -3.138], [-1.553, 4.988, -3.138], [-1.553, 3.089, -3.138], [4.659, 4.988, -3.138], [-1.553, 8.062, -3.138], [-4.659, 4.988, -3.138], [1.553, 8.062, -3.138], [0.0, 2.501, -2.242], [0.0, 0.602, -2.242], [-3.106, 2.501, -2.242], [3.106, 5.576, -2.242], [3.106, 2.501, -2.242], [-3.106, 5.576, -2.242], [0.0, 7.475, -2.242], [0.0, 5.576, -2.242], [3.106, 4.988, -0.448], [3.106, 3.089, -0.448], [0.0, 4.988, -0.448], [0.0, 3.089, -0.448], [0.0, 0.014, -0.448], [0.0, 8.062, -0.448], [-3.106, 4.988, -0.448], [-3.106, 3.089, -0.448], [1.553, 2.501, 0.448], [-4.659, 5.576, 0.448], [-1.553, 2.501, 0.448], [4.659, 5.576, 0.448], [-1.553, 7.475, 0.448], [-1.553, 5.576, 0.448], [1.553, 7.475, 0.448], [1.553, 5.576, 0.448], [4.659, 4.988, 2.242], [-1.553, 8.062, 2.242], [1.553, 4.988, 2.242], [1.553, 3.089, 2.242], [-4.659, 4.988, 2.242], [1.553, 8.062, 2.242], [-1.553, 4.988, 2.242], [-1.553, 3.089, 2.242], [3.106, 2.501, 3.138], [-3.106, 5.576, 3.138], [0.0, 2.501, 3.138], [0.0, 0.602, 3.138], [0.0, 7.475, 3.138], [0.0, 5.576, 3.138], [-3.106, 2.501, 3.138], [3.106, 5.576, 3.138], [0.0, 0.014, 4.931], [0.0, 8.062, 4.931], [3.106, 4.988, 4.931], [3.106, 3.089, 4.931], [-3.106, 4.988, 4.931], [-3.106, 3.089, 4.931], [0.0, 4.988, 4.931], [0.0, 3.089, 4.931], [-1.552, 7.476, 5.832], [-1.557, 5.578, 5.815], [1.551, 2.502, 5.831], [-4.667, 5.576, 5.821], [1.552, 7.474, 5.832], [1.567, 5.577, 5.82], [-1.553, 2.5, 5.83], [4.657, 5.573, 5.842], [-4.676, 4.985, 7.608], [-1.566, 4.996, 7.606], [1.597, 4.994, 7.611], [4.65, 4.987, 7.647], [-1.553, 8.068, 7.634], [-1.552, 3.09, 7.627], [1.542, 3.094, 7.628], [1.556, 8.06, 7.635], [0.025, 5.616, 8.404], [-3.137, 5.601, 8.461], [-3.113, 7.489, 8.516], [-0.004, 7.498, 8.533], [3.122, 7.455, 8.526], [-0.013, 2.47, 8.532], [-0.01, 0.573, 8.546], [3.13, 5.557, 8.601], [0.108, 4.966, 10.11], [-3.263, 5.059, 10.249], [-3.178, 3.151, 10.281], [3.139, 3.033, 10.333], [0.003, 3.095, 10.299], [-0.038, 9.989, 10.377], [-0.018, 8.024, 10.441], [3.207, 4.951, 10.503], [-1.518, 5.349, 10.936], [1.599, 7.312, 11.065], [1.522, 5.51, 11.173], [1.577, 2.524, 11.203], [-1.628, 7.213, 11.24], [-4.711, 5.619, 11.259], [-1.63, 3.393, 11.278], [4.739, 5.406, 11.5], [-0.349, 1.624, 12.971], [-0.11, 5.344, 12.942], [-0.03, 8.698, 13.032], [1.381, 3.133, 13.091], [-1.633, 7.101, 13.218], [-1.73, 3.495, 13.237], [-3.13, 5.338, 13.882], [3.298, 3.634, 14.116], [3.122, 7.0, 14.188], [0.83, 3.582, 14.225], [0.93, 6.944, 14.23], [-5.401, 5.252, 14.352], [-0.94, 7.01, 15.08], [-0.963, 3.569, 15.07], [5.245, 5.258, 15.217], [1.151, 1.938, 15.778], [1.105, 5.306, 15.792], [1.135, 8.609, 15.813], [-2.809, 6.969, 15.857], [-2.813, 3.604, 15.88], [3.407, 5.291, 15.889], [-0.08, 6.926, 16.967], [-0.075, 3.626, 16.967], [-0.069, 0.327, 17.059], [-1.711, 1.97, 17.11], [-1.714, 8.604, 17.115], [-1.717, 5.281, 17.021], [-3.3, 3.634, 17.254], [2.888, 5.299, 17.242], [-3.298, 6.928, 17.231], [-0.567, 3.633, 18.302], [5.635, 5.297, 18.367], [-0.577, 6.938, 18.305], [1.748, 3.623, 18.376], [-4.444, 5.297, 18.406], [1.738, 6.945, 18.386], [-2.398, 6.924, 19.164], [-2.394, 3.637, 19.177], [3.81, 5.308, 19.2], [-0.32, 1.982, 20.004], [-0.34, 8.616, 19.97], [-0.343, 5.271, 19.949], [1.947, 1.976, 20.072], [-4.257, 3.635, 20.043], [1.957, 5.285, 20.036], [-1.532, 6.941, 21.045], [-1.499, 3.621, 21.099], [4.703, 5.31, 21.098], [3.084, 6.954, 21.254], [3.071, 3.624, 21.229], [-3.138, 5.285, 21.238], [1.458, 8.597, 21.398], [1.458, 5.296, 21.391], [1.464, 1.968, 21.464], [-1.994, 3.652, 22.445], [4.206, 5.273, 22.44], [-2.008, 6.939, 22.414], [0.313, 3.637, 22.618], [0.304, 0.32, 22.62], [0.29, 6.944, 22.504], [2.371, 1.948, 23.326], [-3.834, 3.632, 23.276], [2.368, 5.31, 23.261]]}}, {"contact_face": "(001)", "contact_strains_percent": [6.3, -1.9], "area_angstrom2": 46.3, "formula": "C31Al53Co7N53Sc28", "electron_barrier_eV": 2.58, "hole_barrier_eV": 3.03, "interface_energy_J_per_m2": 1.65, "rough_electron_barriers_at_the_semiconductors_upper_and_lower_faces_from_the_field_in_its_middle_eV": [2.46, 2.7], "k_mesh": [6, 4, 1], "largest_force_eV_per_angstrom": 0.106, "relaxation_settled": true, "thickest_mixed_layer_angstrom": 0.0, "contact_atoms": 66, "contact_atoms_over_3.6_angstrom_from_the_semiconductors": 53, "structure_from_the_learned_potential": {"lattice_angstrom": [[3.106, 4.974, 0.0], [-6.212, 4.974, 0.0], [2.579, -0.349, 41.605]], "species": ["Sc", "Sc", "Sc", "C", "C", "C", "C", "C", "C", "Sc", "Co", "Sc", "Sc", "Sc", "Al", "N", "Al", "N", "Al", "N", "N", "N", "Al", "Al", "Al", "N", "Al", "Al", "N", "N", "N", "Al", "N", "N", "N", "Al", "Al", "Al", "Al", "N", "Al", "N", "Al", "N", "Al", "N", "Al", "N", "Al", "N", "Al", "N", "Al", "N", "Al", "N", "Al", "N", "Al", "N", "Al", "N", "Al", "N", "Al", "N", "Al", "N", "Al", "N", "Al", "N", "Al", "N", "Al", "N", "Al", "N", "Al", "N", "Al", "N", "Al", "N", "Al", "N", "Al", "N", "Al", "N", "Al", "N", "Al", "N", "Al", "N", "Al", "N", "Al", "Al", "Al", "N", "N", "N", "N", "Al", "Al", "N", "Al", "N", "Al", "Al", "N", "N", "N", "Al", "Al", "N", "Al", "N", "C", "Sc", "Sc", "Sc", "Sc", "Sc", "Sc", "C", "C", "C", "C", "C", "C", "Co", "Co", "Co", "Sc", "Sc", "Sc", "C", "C", "C", "C", "C", "C", "Sc", "Sc", "Sc", "Sc", "Sc", "Sc", "C", "C", "C", "C", "C", "C", "Co", "Co", "Co", "Sc", "Sc", "Sc", "C", "C", "C", "C", "C", "C", "Sc", "Sc", "Sc"], "cartesian_positions_angstrom": [[-1.956, 2.327, -15.741], [2.072, 3.865, -15.68], [-2.881, 5.491, -15.508], [-0.861, 4.257, -15.127], [-3.872, 3.375, -14.993], [-0.162, 1.096, -14.963], [-5.022, 6.712, -14.777], [-2.091, 7.75, -14.723], [0.136, 4.955, -14.582], [-5.052, 4.796, -13.682], [1.531, 5.452, -13.562], [-0.282, 2.851, -13.313], [-0.451, 7.029, -13.132], [-3.594, 7.442, -13.125], [-3.081, 4.974, -11.323], [-3.132, 3.071, -11.296], [2.952, 5.031, -11.203], [0.008, 3.078, -11.212], [0.134, 4.949, -11.189], [-3.111, 8.088, -11.187], [-1.516, 5.579, -10.413], [-4.678, 5.564, -10.399], [-1.573, 2.508, -10.329], [-1.564, 7.496, -10.312], [-4.67, 7.457, -10.286], [1.534, 5.606, -10.18], [-1.544, 4.991, -8.536], [-4.661, 4.976, -8.535], [-1.558, 3.102, -8.543], [-1.549, 8.052, -8.533], [1.549, 3.07, -8.511], [1.549, 4.971, -8.441], [-3.105, 5.571, -7.658], [0.014, 0.594, -7.615], [-0.015, 5.579, -7.61], [0.004, 7.478, -7.618], [-0.012, 2.493, -7.616], [-3.103, 7.465, -7.616], [-3.105, 4.989, -5.83], [-3.105, 3.092, -5.838], [0.006, 0.01, -5.812], [-3.105, 8.057, -5.836], [-0.006, 4.985, -5.812], [-0.002, 3.087, -5.836], [-1.553, 7.475, -4.931], [-1.553, 5.576, -4.931], [1.553, 2.501, -4.931], [-4.659, 5.576, -4.931], [-1.553, 2.501, -4.931], [1.553, 5.576, -4.931], [-1.553, 4.988, -3.138], [-1.553, 3.089, -3.138], [-4.659, 4.988, -3.138], [-1.553, 8.062, -3.138], [1.553, 4.988, -3.138], [1.553, 3.089, -3.138], [-3.106, 2.501, -2.242], [0.0, 5.576, -2.242], [-3.106, 7.475, -2.242], [-3.106, 5.576, -2.242], [0.0, 2.501, -2.242], [0.0, 0.602, -2.242], [0.0, 4.988, -0.448], [0.0, 3.089, -0.448], [-3.106, 4.988, -0.448], [-3.106, 3.089, -0.448], [0.0, 0.014, -0.448], [-3.106, 8.062, -0.448], [-1.553, 2.501, 0.448], [1.553, 5.576, 0.448], [-1.553, 7.475, 0.448], [-1.553, 5.576, 0.448], [1.553, 2.501, 0.448], [-4.659, 5.576, 0.448], [1.553, 4.988, 2.242], [1.553, 3.089, 2.242], [-1.553, 4.988, 2.242], [-1.553, 3.089, 2.242], [-4.659, 4.988, 2.242], [-1.553, 8.062, 2.242], [0.0, 2.501, 3.138], [0.0, 0.602, 3.138], [-3.106, 2.501, 3.138], [0.0, 5.576, 3.138], [-3.106, 7.475, 3.138], [-3.106, 5.576, 3.138], [0.0, 0.014, 4.931], [-3.106, 8.062, 4.931], [0.0, 4.988, 4.931], [0.0, 3.089, 4.931], [-3.106, 4.988, 4.931], [-3.106, 3.089, 4.931], [1.554, 2.501, 5.814], [-4.656, 5.577, 5.835], [-1.557, 2.501, 5.814], [1.549, 5.576, 5.84], [-1.552, 7.474, 5.818], [-1.55, 5.576, 5.847], [-4.65, 4.985, 7.607], [1.544, 4.984, 7.619], [-1.537, 4.982, 7.63], [-1.573, 3.089, 7.619], [1.556, 3.087, 7.622], [-1.548, 8.059, 7.632], [0.001, 0.619, 8.495], [-0.021, 2.523, 8.484], [-3.102, 7.474, 8.499], [-3.093, 5.573, 8.536], [-0.0, 7.439, 8.519], [0.009, 5.552, 8.582], [-6.201, 5.043, 10.253], [-3.1, 4.897, 10.274], [-0.01, 3.116, 10.273], [-3.175, 3.024, 10.325], [-3.127, 8.095, 10.333], [0.046, 5.028, 10.431], [-4.729, 7.39, 11.04], [-4.639, 5.537, 11.174], [-1.58, 7.418, 11.238], [1.64, 5.568, 11.364], [-1.579, 5.367, 11.567], [-1.552, 2.775, 11.611], [-3.27, 5.885, 12.848], [2.435, 4.301, 12.834], [-0.477, 5.259, 13.986], [0.595, 2.009, 14.325], [-1.436, 8.412, 14.407], [-1.387, 2.979, 14.733], [-2.644, 2.332, 14.825], [1.47, 4.166, 14.902], [-2.352, 6.217, 14.951], [2.888, 4.688, 14.97], [-3.763, 5.678, 15.009], [-5.092, 5.198, 16.43], [0.083, 3.644, 16.324], [-0.931, 6.73, 16.363], [1.648, 6.026, 16.375], [-2.48, 4.336, 16.382], [-3.542, 7.678, 16.386], [-3.701, 5.737, 17.841], [1.481, 4.104, 17.841], [-2.667, 2.422, 17.819], [2.839, 4.633, 17.848], [-1.294, 2.966, 17.812], [-2.343, 6.267, 17.842], [0.607, 1.9, 18.577], [-0.425, 5.19, 18.608], [-1.464, 8.491, 18.57], [2.163, 4.366, 20.079], [-1.986, 2.708, 20.048], [-3.02, 6.011, 20.065], [0.249, 5.459, 20.825], [-3.892, 3.785, 20.809], [1.28, 2.144, 20.806], [-0.079, 1.606, 20.808], [-1.118, 4.918, 20.824], [-2.142, 8.219, 20.808], [1.637, 6.054, 22.262], [-2.502, 4.348, 22.288], [-3.527, 7.646, 22.246], [-0.949, 6.835, 22.284], [-5.068, 5.189, 22.262], [0.07, 3.536, 22.265], [-0.072, 1.594, 23.702], [-1.107, 4.922, 23.802], [-2.152, 8.231, 23.714], [0.233, 5.474, 23.792], [-3.887, 3.775, 23.738], [1.3, 2.148, 23.68], [-1.981, 2.722, 24.481], [-3.021, 5.996, 24.513], [2.149, 4.37, 24.283]]}, "structure_relaxed_in_r2scan": {"lattice_angstrom": [[3.106, 4.974, 0.0], [-6.212, 4.974, 0.0], [2.576, -0.382, 41.58]], "species": ["Sc", "Sc", "Sc", "C", "C", "C", "C", "C", "C", "Sc", "Co", "Sc", "Sc", "Sc", "Al", "N", "Al", "N", "Al", "N", "N", "N", "Al", "Al", "Al", "N", "Al", "Al", "N", "N", "N", "Al", "N", "N", "N", "Al", "Al", "Al", "Al", "N", "Al", "N", "Al", "N", "Al", "N", "Al", "N", "Al", "N", "Al", "N", "Al", "N", "Al", "N", "Al", "N", "Al", "N", "Al", "N", "Al", "N", "Al", "N", "Al", "N", "Al", "N", "Al", "N", "Al", "N", "Al", "N", "Al", "N", "Al", "N", "Al", "N", "Al", "N", "Al", "N", "Al", "N", "Al", "N", "Al", "N", "Al", "N", "Al", "N", "Al", "N", "Al", "Al", "Al", "N", "N", "N", "N", "Al", "Al", "N", "Al", "N", "Al", "Al", "N", "N", "N", "Al", "Al", "N", "Al", "N", "C", "Sc", "Sc", "Sc", "Sc", "Sc", "Sc", "C", "C", "C", "C", "C", "C", "Co", "Co", "Co", "Sc", "Sc", "Sc", "C", "C", "C", "C", "C", "C", "Sc", "Sc", "Sc", "Sc", "Sc", "Sc", "C", "C", "C", "C", "C", "C", "Co", "Co", "Co", "Sc", "Sc", "Sc", "C", "C", "C", "C", "C", "C", "Sc", "Sc", "Sc"], "cartesian_positions_angstrom": [[-1.884, 2.362, -15.726], [2.119, 3.929, -15.654], [-2.821, 5.515, -15.51], [-0.739, 4.308, -15.162], [-3.783, 3.412, -15.004], [-0.109, 1.065, -14.961], [-4.97, 6.721, -14.771], [-2.025, 7.785, -14.74], [0.206, 4.962, -14.498], [-5.002, 4.82, -13.698], [1.585, 5.525, -13.54], [-0.199, 2.874, -13.32], [-0.398, 7.094, -13.153], [-3.511, 7.435, -13.162], [-3.082, 5.001, -11.307], [-3.132, 3.096, -11.27], [2.962, 5.032, -11.212], [0.02, 3.111, -11.21], [0.127, 4.975, -11.175], [-3.108, 8.094, -11.181], [-1.512, 5.588, -10.38], [-4.686, 5.576, -10.369], [-1.567, 2.524, -10.355], [-1.557, 7.504, -10.321], [-4.666, 7.47, -10.302], [1.546, 5.618, -10.176], [-1.543, 4.996, -8.547], [-4.665, 4.986, -8.546], [-1.554, 3.106, -8.538], [-1.551, 8.062, -8.521], [1.55, 3.08, -8.503], [1.552, 4.979, -8.45], [-3.104, 5.575, -7.65], [0.013, 0.6, -7.606], [-0.012, 5.583, -7.605], [0.006, 7.484, -7.629], [-0.011, 2.5, -7.625], [-3.103, 7.471, -7.624], [-3.105, 4.99, -5.842], [-3.105, 3.093, -5.83], [0.005, 0.011, -5.821], [-3.105, 8.058, -5.827], [-0.007, 4.988, -5.822], [-0.002, 3.089, -5.827], [-1.553, 7.475, -4.931], [-1.553, 5.576, -4.931], [1.553, 2.501, -4.931], [-4.659, 5.576, -4.931], [-1.553, 2.501, -4.931], [1.553, 5.576, -4.931], [-1.553, 4.988, -3.138], [-1.553, 3.089, -3.138], [-4.659, 4.988, -3.138], [-1.553, 8.062, -3.138], [1.553, 4.988, -3.138], [1.553, 3.089, -3.138], [-3.106, 2.501, -2.242], [0.0, 5.576, -2.242], [-3.106, 7.475, -2.242], [-3.106, 5.576, -2.242], [0.0, 2.501, -2.242], [0.0, 0.602, -2.242], [0.0, 4.988, -0.448], [0.0, 3.089, -0.448], [-3.106, 4.988, -0.448], [-3.106, 3.089, -0.448], [0.0, 0.014, -0.448], [-3.106, 8.062, -0.448], [-1.553, 2.501, 0.448], [1.553, 5.576, 0.448], [-1.553, 7.475, 0.448], [-1.553, 5.576, 0.448], [1.553, 2.501, 0.448], [-4.659, 5.576, 0.448], [1.553, 4.988, 2.242], [1.553, 3.089, 2.242], [-1.553, 4.988, 2.242], [-1.553, 3.089, 2.242], [-4.659, 4.988, 2.242], [-1.553, 8.062, 2.242], [0.0, 2.501, 3.138], [0.0, 0.602, 3.138], [-3.106, 2.501, 3.138], [0.0, 5.576, 3.138], [-3.106, 7.475, 3.138], [-3.106, 5.576, 3.138], [0.0, 0.014, 4.931], [-3.106, 8.062, 4.931], [0.0, 4.988, 4.931], [0.0, 3.089, 4.931], [-3.106, 4.988, 4.931], [-3.106, 3.089, 4.931], [1.554, 2.501, 5.824], [-4.655, 5.575, 5.826], [-1.559, 2.503, 5.826], [1.548, 5.577, 5.828], [-1.554, 7.474, 5.832], [-1.551, 5.575, 5.841], [-4.652, 4.987, 7.614], [1.535, 4.986, 7.62], [-1.548, 4.986, 7.642], [-1.584, 3.092, 7.618], [1.55, 3.089, 7.615], [-1.56, 8.061, 7.631], [-0.007, 0.626, 8.467], [-0.027, 2.526, 8.49], [-3.114, 7.482, 8.529], [-3.101, 5.58, 8.537], [-0.012, 7.441, 8.536], [0.003, 5.556, 8.569], [-6.211, 5.061, 10.231], [-3.113, 4.905, 10.296], [-0.019, 3.106, 10.257], [-3.192, 3.032, 10.316], [-3.155, 8.115, 10.334], [0.046, 5.018, 10.436], [-4.76, 7.408, 11.103], [-4.666, 5.539, 11.178], [-1.592, 7.489, 11.288], [1.632, 5.578, 11.339], [-1.563, 5.368, 11.566], [-1.567, 2.759, 11.605], [-3.204, 5.95, 12.827], [2.531, 4.317, 12.751], [-0.412, 5.232, 13.97], [0.689, 2.01, 14.283], [-1.397, 8.375, 14.354], [-1.262, 2.956, 14.71], [-2.574, 2.423, 14.738], [1.563, 4.168, 14.856], [-2.298, 6.223, 14.932], [2.949, 4.683, 14.936], [-3.691, 5.699, 14.991], [-5.038, 5.19, 16.39], [0.138, 3.624, 16.298], [-0.872, 6.754, 16.348], [1.708, 6.043, 16.316], [-2.436, 4.333, 16.339], [-3.486, 7.673, 16.375], [-3.65, 5.736, 17.814], [1.528, 4.106, 17.797], [-2.607, 2.426, 17.782], [2.89, 4.642, 17.808], [-1.242, 2.972, 17.778], [-2.284, 6.273, 17.814], [0.656, 1.89, 18.55], [-0.376, 5.184, 18.574], [-1.415, 8.488, 18.547], [2.213, 4.363, 20.029], [-1.937, 2.704, 20.015], [-2.969, 6.01, 20.024], [0.301, 5.456, 20.792], [-3.838, 3.788, 20.782], [1.339, 2.137, 20.768], [-0.036, 1.615, 20.77], [-1.067, 4.925, 20.794], [-2.095, 8.237, 20.778], [1.674, 6.021, 22.235], [-2.456, 4.354, 22.267], [-3.478, 7.675, 22.219], [-0.907, 6.843, 22.254], [-5.014, 5.205, 22.229], [0.103, 3.516, 22.225], [-0.024, 1.601, 23.684], [-1.069, 4.942, 23.752], [-2.094, 8.267, 23.697], [0.281, 5.444, 23.74], [-3.824, 3.774, 23.705], [1.343, 2.149, 23.658], [-1.951, 2.702, 24.493], [-2.961, 6.005, 24.525], [2.193, 4.351, 24.238]]}}, {"contact_face": "(011)", "contact_strains_percent": [1.3, -6.5], "area_angstrom2": 61.8, "formula": "C44Al71Co9N72Sc37", "electron_barrier_eV": 2.51, "hole_barrier_eV": 3.1, "interface_energy_J_per_m2": 1.69, "k_mesh": [4, 4, 1], "largest_force_eV_per_angstrom": 0.213, "relaxation_settled": true, "thickest_mixed_layer_angstrom": 0.0, "contact_atoms": 90, "contact_atoms_over_3.6_angstrom_from_the_semiconductors": 68, "structure_from_the_learned_potential": {"lattice_angstrom": [[-6.212, 0.0, 0.0], [-3.106, -9.947, 0.0], [-2.61, -4.561, 41.095]], "species": ["Sc", "Sc", "Sc", "C", "C", "C", "C", "C", "C", "Sc", "Sc", "C", "C", "C", "Sc", "Sc", "Sc", "Sc", "C", "Sc", "Al", "N", "N", "N", "Al", "N", "Al", "Al", "N", "Al", "Al", "N", "Al", "N", "N", "Al", "Al", "N", "N", "N", "Al", "Al", "Al", "N", "N", "N", "N", "Al", "N", "Al", "Al", "Al", "Al", "N", "Al", "N", "Al", "N", "Al", "N", "Al", "N", "Al", "N", "Al", "N", "Al", "N", "Al", "N", "Al", "N", "Al", "N", "Al", "N", "Al", "N", "Al", "N", "Al", "N", "Al", "N", "Al", "N", "Al", "N", "Al", "N", "Al", "N", "Al", "N", "Al", "N", "Al", "N", "Al", "N", "Al", "N", "Al", "N", "Al", "N", "Al", "N", "Al", "N", "Al", "N", "Al", "N", "Al", "N", "Al", "N", "Al", "N", "Al", "N", "Al", "N", "Al", "N", "Al", "N", "Al", "N", "Al", "N", "Al", "Al", "Al", "Al", "N", "N", "N", "N", "N", "Al", "N", "N", "Al", "Al", "N", "Al", "Al", "N", "Al", "Al", "N", "N", "Al", "N", "Al", "N", "Al", "N", "N", "N", "Al", "Sc", "Sc", "Sc", "C", "Sc", "C", "Sc", "C", "Sc", "C", "C", "C", "C", "C", "C", "C", "Sc", "Sc", "Sc", "Co", "Co", "Co", "Sc", "Sc", "Sc", "C", "C", "C", "C", "C", "C", "Sc", "Sc", "Sc", "C", "C", "C", "C", "C", "C", "Sc", "Sc", "Sc", "Co", "Co", "Co", "Sc", "Sc", "Sc", "C", "C", "C", "C", "C", "C", "Sc", "Sc", "Sc", "C", "C", "C", "C", "C", "C", "Sc", "Sc", "Sc", "Co", "Co", "Co"], "cartesian_positions_angstrom": [[-1.787, -2.434, -15.993], [-5.995, -9.087, -15.938], [-6.947, -5.79, -15.918], [-5.86, -1.798, -15.871], [-3.803, -8.403, -15.767], [-4.774, -5.268, -15.772], [-2.245, -4.431, -15.003], [-7.504, -7.683, -14.896], [-3.369, -1.152, -14.873], [-4.232, -3.328, -14.84], [-8.418, -9.675, -14.55], [-4.316, -8.574, -14.454], [-6.243, -1.982, -14.477], [-5.325, -5.314, -14.372], [-3.195, -6.476, -14.315], [-7.09, -3.873, -13.511], [-1.811, -0.659, -13.454], [-6.05, -7.355, -13.315], [-4.966, -4.777, -13.053], [-4.738, -1.823, -12.718], [-3.232, -5.042, -11.333], [-3.128, -6.87, -11.296], [-3.156, -1.825, -11.227], [-6.216, -6.931, -11.209], [-6.033, -5.08, -11.198], [-6.157, -1.883, -11.185], [-6.166, 0.039, -11.136], [-6.313, -9.863, -11.083], [-1.532, -4.364, -10.621], [-1.561, -2.463, -10.392], [-7.818, -7.395, -10.367], [-4.662, -9.368, -10.356], [-4.626, -7.464, -10.361], [-4.611, -4.373, -10.234], [-7.816, -9.289, -10.202], [-4.639, -2.512, -10.156], [-7.766, -4.959, -8.571], [-1.557, -1.921, -8.57], [-7.775, -6.834, -8.556], [-4.655, -6.888, -8.546], [-1.557, -0.007, -8.501], [-4.64, -5.004, -8.47], [-4.672, 0.024, -8.434], [-4.655, -1.871, -8.452], [-6.221, -4.381, -7.657], [-3.082, -4.375, -7.64], [-6.205, -9.346, -7.619], [-6.218, -7.443, -7.64], [-3.128, -9.349, -7.606], [-3.105, -7.446, -7.626], [-6.227, -2.485, -7.607], [-3.089, -2.481, -7.597], [-3.097, -4.965, -5.817], [-3.106, -6.859, -5.841], [-6.218, -4.965, -5.824], [-6.213, -6.86, -5.848], [-3.112, -9.935, -5.806], [-6.218, -1.889, -5.836], [-6.208, -9.93, -5.81], [-3.1, -1.884, -5.831], [-4.659, -7.446, -4.931], [-4.659, -9.345, -4.931], [-7.765, -7.446, -4.931], [-7.765, -9.345, -4.931], [-1.553, -2.472, -4.931], [-1.553, -4.371, -4.931], [-4.659, -2.472, -4.931], [-4.659, -4.371, -4.931], [-1.553, -4.959, -3.138], [-7.765, -6.858, -3.138], [-4.659, -4.959, -3.138], [-4.659, -6.858, -3.138], [-7.765, -9.932, -3.138], [-4.659, -1.885, -3.138], [-4.659, -9.932, -3.138], [-1.553, -1.885, -3.138], [-3.106, -7.446, -2.242], [-3.106, -9.345, -2.242], [-6.212, -7.446, -2.242], [-6.212, -9.345, -2.242], [-6.212, -2.472, -2.242], [-6.212, -4.371, -2.242], [-3.106, -2.472, -2.242], [-3.106, -4.371, -2.242], [-6.212, -4.959, -0.448], [-6.212, -6.858, -0.448], [-3.106, -4.959, -0.448], [-3.106, -6.858, -0.448], [-6.212, -9.932, -0.448], [-3.106, -1.885, -0.448], [-3.106, -9.932, -0.448], [-6.212, -1.885, -0.448], [-7.765, -7.446, 0.448], [-7.765, -9.345, 0.448], [-4.659, -7.446, 0.448], [-4.659, -9.345, 0.448], [-4.659, -2.472, 0.448], [-4.659, -4.371, 0.448], [-1.553, -2.472, 0.448], [-1.553, -4.371, 0.448], [-4.659, -4.959, 2.242], [-4.659, -6.858, 2.242], [-1.553, -4.959, 2.242], [-7.765, -6.858, 2.242], [-4.659, -9.932, 2.242], [-1.553, -1.885, 2.242], [-7.765, -9.932, 2.242], [-4.659, -1.885, 2.242], [-6.212, -7.446, 3.138], [-6.212, -9.345, 3.138], [-3.106, -7.446, 3.138], [-3.106, -9.345, 3.138], [-3.106, -2.472, 3.138], [-3.106, -4.371, 3.138], [-6.212, -2.472, 3.138], [-6.212, -4.371, 3.138], [-3.106, -4.959, 4.931], [-3.106, -6.858, 4.931], [-6.212, -4.959, 4.931], [-6.212, -6.858, 4.931], [-3.106, -9.932, 4.931], [-6.212, -1.885, 4.931], [-6.212, -9.932, 4.931], [-3.106, -1.885, 4.931], [-4.658, -7.445, 5.825], [-4.66, -9.34, 5.84], [-7.762, -7.446, 5.811], [-7.766, -9.34, 5.829], [-1.56, -2.471, 5.817], [-1.557, -4.37, 5.837], [-4.655, -2.478, 5.815], [-4.652, -4.379, 5.837], [-4.664, -0.002, 7.595], [-4.632, -4.96, 7.618], [-7.773, -4.952, 7.617], [-1.558, 0.013, 7.616], [-4.654, -1.895, 7.617], [-1.582, -1.885, 7.623], [-7.752, -6.849, 7.629], [-4.651, -6.864, 7.671], [-6.198, -4.369, 8.469], [-6.23, -2.467, 8.468], [-3.097, -9.336, 8.516], [-6.233, -9.342, 8.518], [-3.065, -7.448, 8.503], [-6.229, -7.454, 8.51], [-3.099, -4.401, 8.581], [-3.116, -2.502, 8.546], [-6.184, -4.876, 10.228], [-6.242, -1.885, 10.236], [-3.175, -0.062, 10.258], [-6.188, -0.025, 10.284], [-3.194, -1.92, 10.367], [-3.016, -6.855, 10.383], [-3.062, -4.914, 10.43], [-6.217, -6.831, 10.424], [-4.601, -7.523, 10.947], [-4.684, -9.369, 11.083], [-4.784, -2.49, 11.179], [-1.457, -4.425, 11.262], [-7.768, -9.439, 11.28], [-4.678, -4.375, 11.307], [-7.742, -7.588, 11.342], [-1.522, -2.387, 11.601], [-6.362, -5.385, 12.83], [-5.486, -9.199, 12.971], [-5.724, -2.169, 13.087], [-8.252, -9.747, 13.549], [-7.207, -7.638, 13.562], [-3.848, -3.521, 13.79], [-3.016, -1.212, 13.806], [-3.043, -6.627, 13.951], [-1.818, -4.734, 14.158], [-3.935, -8.726, 14.321], [-4.905, -5.303, 14.44], [-5.712, -2.027, 14.388], [-7.606, -7.91, 15.01], [-3.48, -1.401, 15.086], [-2.455, -4.647, 15.345], [-5.484, -7.277, 15.288], [-1.267, -0.734, 15.332], [-6.406, -4.005, 15.451], [-4.078, -5.123, 16.212], [-5.107, -1.803, 16.082], [-3.082, -8.436, 16.04], [-7.925, -6.269, 16.867], [-2.768, -2.918, 16.905], [-6.93, -9.509, 16.748], [-5.789, -5.617, 17.04], [-6.835, -2.285, 17.02], [-4.75, -8.969, 16.961], [-3.297, -4.891, 18.043], [-4.324, -1.552, 17.966], [-8.465, -8.205, 17.946], [-4.262, -7.003, 18.163], [-5.294, -3.651, 18.221], [-6.317, -0.334, 18.167], [-6.263, -5.765, 18.404], [-1.078, -2.441, 18.386], [-5.239, -9.082, 18.325], [-3.773, -5.033, 19.393], [-4.802, -1.686, 19.345], [-2.728, -8.332, 19.331], [-1.619, -4.412, 19.485], [-2.664, -1.078, 19.444], [-6.801, -7.744, 19.449], [-5.442, -5.534, 20.255], [-6.488, -2.185, 20.242], [-4.414, -8.832, 20.222], [-3.059, -6.628, 21.017], [-4.104, -3.299, 21.027], [-5.131, 0.005, 21.007], [-7.124, -6.018, 21.127], [-1.954, -2.693, 21.124], [-6.092, -9.334, 21.112], [-4.641, -5.276, 22.116], [-5.688, -1.961, 22.108], [-3.605, -8.595, 22.084], [-5.615, -7.38, 22.304], [-6.652, -4.053, 22.3], [-1.468, -0.742, 22.285], [-7.601, -6.154, 22.496], [-2.436, -2.827, 22.492], [-6.569, -9.478, 22.485], [-5.116, -5.396, 23.47], [-6.162, -2.099, 23.471], [-4.068, -8.733, 23.448], [-2.951, -4.782, 23.622], [-4.01, -1.478, 23.643], [-8.138, -8.126, 23.593], [-6.792, -5.89, 24.372], [-1.655, -2.533, 24.383], [-5.703, -9.305, 24.345]]}, "structure_relaxed_in_r2scan": {"lattice_angstrom": [[-6.212, 0.0, 0.0], [-3.106, -9.947, 0.0], [-2.554, -4.553, 41.078]], "species": ["Sc", "Sc", "Sc", "C", "C", "C", "C", "C", "C", "Sc", "Sc", "C", "C", "C", "Sc", "Sc", "Sc", "Sc", "C", "Sc", "Al", "N", "N", "N", "Al", "N", "Al", "Al", "N", "Al", "Al", "N", "Al", "N", "N", "Al", "Al", "N", "N", "N", "Al", "Al", "Al", "N", "N", "N", "N", "Al", "N", "Al", "Al", "Al", "Al", "N", "Al", "N", "Al", "N", "Al", "N", "Al", "N", "Al", "N", "Al", "N", "Al", "N", "Al", "N", "Al", "N", "Al", "N", "Al", "N", "Al", "N", "Al", "N", "Al", "N", "Al", "N", "Al", "N", "Al", "N", "Al", "N", "Al", "N", "Al", "N", "Al", "N", "Al", "N", "Al", "N", "Al", "N", "Al", "N", "Al", "N", "Al", "N", "Al", "N", "Al", "N", "Al", "N", "Al", "N", "Al", "N", "Al", "N", "Al", "N", "Al", "N", "Al", "N", "Al", "N", "Al", "N", "Al", "N", "Al", "Al", "Al", "Al", "N", "N", "N", "N", "N", "Al", "N", "N", "Al", "Al", "N", "Al", "Al", "N", "Al", "Al", "N", "N", "Al", "N", "Al", "N", "Al", "N", "N", "N", "Al", "Sc", "Sc", "Sc", "C", "Sc", "C", "Sc", "C", "Sc", "C", "C", "C", "C", "C", "C", "C", "Sc", "Sc", "Sc", "Co", "Co", "Co", "Sc", "Sc", "Sc", "C", "C", "C", "C", "C", "C", "Sc", "Sc", "Sc", "C", "C", "C", "C", "C", "C", "Sc", "Sc", "Sc", "Co", "Co", "Co", "Sc", "Sc", "Sc", "C", "C", "C", "C", "C", "C", "Sc", "Sc", "Sc", "C", "C", "C", "C", "C", "C", "Sc", "Sc", "Sc", "Co", "Co", "Co"], "cartesian_positions_angstrom": [[-1.8, -2.423, -15.988], [-6.012, -9.054, -15.99], [-6.976, -5.778, -15.912], [-5.872, -1.767, -15.868], [-3.83, -8.418, -15.807], [-4.819, -5.205, -15.763], [-2.236, -4.414, -14.938], [-7.513, -7.653, -14.881], [-3.364, -1.112, -14.905], [-4.204, -3.306, -14.775], [-8.403, -9.639, -14.581], [-4.368, -8.445, -14.507], [-6.244, -1.964, -14.482], [-5.327, -5.287, -14.394], [-3.172, -6.473, -14.328], [-7.119, -3.757, -13.462], [-1.849, -0.566, -13.54], [-6.044, -7.388, -13.334], [-5.031, -4.763, -13.068], [-4.758, -1.688, -12.71], [-3.224, -5.021, -11.299], [-3.127, -6.842, -11.266], [-3.154, -1.804, -11.21], [-6.214, -6.915, -11.185], [-6.042, -5.074, -11.211], [-6.159, -1.884, -11.172], [-6.19, 0.091, -11.214], [-6.285, -9.807, -11.134], [-1.534, -4.348, -10.576], [-1.563, -2.428, -10.392], [-7.811, -7.399, -10.373], [-4.651, -9.346, -10.304], [-4.629, -7.449, -10.356], [-4.621, -4.365, -10.23], [-7.815, -9.288, -10.222], [-4.641, -2.5, -10.185], [-7.765, -4.95, -8.6], [-1.556, -1.907, -8.547], [-7.773, -6.832, -8.544], [-4.654, -6.875, -8.524], [-1.551, 0.004, -8.512], [-4.642, -4.993, -8.483], [-4.673, 0.027, -8.474], [-4.655, -1.868, -8.454], [-6.222, -4.372, -7.652], [-3.081, -4.366, -7.638], [-6.209, -9.341, -7.618], [-6.219, -7.438, -7.644], [-3.12, -9.342, -7.6], [-3.102, -7.44, -7.63], [-6.224, -2.476, -7.616], [-3.092, -2.471, -7.606], [-3.096, -4.961, -5.835], [-3.105, -6.856, -5.829], [-6.22, -4.961, -5.841], [-6.213, -6.858, -5.835], [-3.11, -9.933, -5.82], [-6.217, -1.886, -5.825], [-6.21, -9.927, -5.827], [-3.101, -1.881, -5.82], [-4.659, -7.446, -4.931], [-4.659, -9.345, -4.931], [-7.765, -7.446, -4.931], [-7.765, -9.345, -4.931], [-1.553, -2.472, -4.931], [-1.553, -4.371, -4.931], [-4.659, -2.472, -4.931], [-4.659, -4.371, -4.931], [-1.553, -4.959, -3.138], [-7.765, -6.858, -3.138], [-4.659, -4.959, -3.138], [-4.659, -6.858, -3.138], [-7.765, -9.932, -3.138], [-4.659, -1.885, -3.138], [-4.659, -9.932, -3.138], [-1.553, -1.885, -3.138], [-3.106, -7.446, -2.242], [-3.106, -9.345, -2.242], [-6.212, -7.446, -2.242], [-6.212, -9.345, -2.242], [-6.212, -2.472, -2.242], [-6.212, -4.371, -2.242], [-3.106, -2.472, -2.242], [-3.106, -4.371, -2.242], [-6.212, -4.959, -0.448], [-6.212, -6.858, -0.448], [-3.106, -4.959, -0.448], [-3.106, -6.858, -0.448], [-6.212, -9.932, -0.448], [-3.106, -1.885, -0.448], [-3.106, -9.932, -0.448], [-6.212, -1.885, -0.448], [-7.765, -7.446, 0.448], [-7.765, -9.345, 0.448], [-4.659, -7.446, 0.448], [-4.659, -9.345, 0.448], [-4.659, -2.472, 0.448], [-4.659, -4.371, 0.448], [-1.553, -2.472, 0.448], [-1.553, -4.371, 0.448], [-4.659, -4.959, 2.242], [-4.659, -6.858, 2.242], [-1.553, -4.959, 2.242], [-7.765, -6.858, 2.242], [-4.659, -9.932, 2.242], [-1.553, -1.885, 2.242], [-7.765, -9.932, 2.242], [-4.659, -1.885, 2.242], [-6.212, -7.446, 3.138], [-6.212, -9.345, 3.138], [-3.106, -7.446, 3.138], [-3.106, -9.345, 3.138], [-3.106, -2.472, 3.138], [-3.106, -4.371, 3.138], [-6.212, -2.472, 3.138], [-6.212, -4.371, 3.138], [-3.106, -4.959, 4.931], [-3.106, -6.858, 4.931], [-6.212, -4.959, 4.931], [-6.212, -6.858, 4.931], [-3.106, -9.932, 4.931], [-6.212, -1.885, 4.931], [-6.212, -9.932, 4.931], [-3.106, -1.885, 4.931], [-4.658, -7.445, 5.842], [-4.66, -9.339, 5.83], [-7.763, -7.445, 5.83], [-7.766, -9.339, 5.821], [-1.56, -2.47, 5.83], [-1.557, -4.371, 5.826], [-4.656, -2.476, 5.829], [-4.652, -4.378, 5.824], [-4.668, 0.004, 7.605], [-4.631, -4.958, 7.619], [-7.773, -4.948, 7.623], [-1.561, 0.018, 7.626], [-4.659, -1.89, 7.613], [-1.586, -1.879, 7.619], [-7.753, -6.847, 7.634], [-4.651, -6.864, 7.666], [-6.195, -4.361, 8.448], [-6.237, -2.461, 8.486], [-3.101, -9.332, 8.509], [-6.234, -9.338, 8.505], [-3.07, -7.442, 8.536], [-6.225, -7.448, 8.54], [-3.101, -4.399, 8.558], [-3.119, -2.499, 8.562], [-6.176, -4.868, 10.215], [-6.254, -1.868, 10.232], [-3.183, -0.06, 10.263], [-6.199, -0.016, 10.299], [-3.206, -1.915, 10.347], [-3.019, -6.858, 10.395], [-3.058, -4.912, 10.431], [-6.214, -6.822, 10.405], [-4.605, -7.507, 11.007], [-4.698, -9.36, 11.075], [-4.797, -2.48, 11.188], [-1.449, -4.385, 11.188], [-7.773, -9.429, 11.252], [-4.673, -4.365, 11.265], [-7.732, -7.588, 11.36], [-1.537, -2.391, 11.63], [-6.392, -5.389, 12.81], [-5.509, -9.244, 12.976], [-5.756, -2.167, 13.057], [-8.28, -9.691, 13.575], [-7.205, -7.645, 13.514], [-3.865, -3.516, 13.795], [-2.89, -1.319, 13.814], [-3.011, -6.546, 13.997], [-1.855, -4.65, 14.072], [-3.959, -8.68, 14.284], [-4.93, -5.303, 14.386], [-5.674, -1.982, 14.349], [-7.606, -7.925, 14.975], [-3.427, -1.331, 15.07], [-2.419, -4.584, 15.333], [-5.5, -7.255, 15.222], [-1.256, -0.668, 15.324], [-6.443, -3.98, 15.38], [-4.1, -5.079, 16.16], [-5.136, -1.797, 16.068], [-3.08, -8.399, 16.02], [-7.93, -6.206, 16.858], [-2.737, -2.898, 16.887], [-6.915, -9.5, 16.734], [-5.792, -5.588, 16.997], [-6.819, -2.247, 16.99], [-4.744, -8.911, 16.936], [-3.281, -4.845, 18.011], [-4.313, -1.522, 17.929], [-8.448, -8.165, 17.932], [-4.241, -6.957, 18.136], [-5.284, -3.627, 18.189], [-6.299, -0.298, 18.162], [-6.257, -5.731, 18.358], [-1.063, -2.394, 18.361], [-5.223, -9.041, 18.286], [-3.752, -5.006, 19.368], [-4.783, -1.665, 19.32], [-2.714, -8.307, 19.313], [-1.614, -4.384, 19.448], [-2.659, -1.039, 19.396], [-6.792, -7.706, 19.405], [-5.432, -5.5, 20.222], [-6.469, -2.169, 20.217], [-4.404, -8.783, 20.2], [-3.034, -6.593, 21.01], [-4.074, -3.27, 21.012], [-5.105, 0.038, 20.99], [-7.109, -5.985, 21.097], [-1.936, -2.665, 21.086], [-6.074, -9.295, 21.08], [-4.61, -5.248, 22.091], [-5.656, -1.918, 22.088], [-3.573, -8.568, 22.073], [-5.583, -7.349, 22.282], [-6.623, -4.022, 22.276], [-1.44, -0.708, 22.242], [-7.583, -6.123, 22.463], [-2.416, -2.796, 22.454], [-6.548, -9.449, 22.454], [-5.085, -5.383, 23.451], [-6.125, -2.059, 23.45], [-4.03, -8.708, 23.436], [-2.937, -4.746, 23.586], [-3.978, -1.44, 23.6], [-8.109, -8.093, 23.572], [-6.755, -5.874, 24.334], [-1.629, -2.484, 24.357], [-5.673, -9.258, 24.341]]}}], "notes_on_the_results": {"notes": ["the search could add or remove atoms at the chemical potentials given, as if from a reservoir, and the interface energy includes what that gained; had the two crystals been their only source, with pure elements left over, the same cells would give 2.77 J/m², or less if those elements reacted in turn"]}, "run_times": ["structure search with the learned potential PET-MAD, 3 runs (172 to 233 atoms): 733 to 1,315 s each on 16 vCPUs (AMD EPYC).", "r²SCAN relaxation in our DFT code, 3 runs (172 to 233 atoms): 200 to 578 s each on 16 vCPUs (AMD EPYC).", "r²SCAN single point in our DFT code (225 atoms): 1,912 s on 16 vCPUs (AMD EPYC).", "r²SCAN single point in our DFT code, 2 runs (172 to 233 atoms): 213 to 370 s each on 16 vCPUs (AMD EPYC, Intel Xeon)."]}